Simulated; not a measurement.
{"what": "The least recoil energy that knocks AlCl₂ off a surface, as in sputtering and in the ion step of plasma atomic layer etching", "surface": "bare Al(100), then modified (added Cl: 8 in the cell, or 6.3 per nm²)", "kick": "It's given to the group AlCl₂, led by its Al, along the outward normal. All its atoms get the same velocity, whereas a real collision usually hits one. Of a recoil of the Al alone, only 28% would be the motion of the group as a whole, so its threshold could be quite different.", "series": "Other records change the material, its ending, the modifier, its coverage, the kicked atoms or the angle.", "method": "Born–Oppenheimer molecular dynamics in plane-wave PAW DFT, with r²SCAN in VASP, a cutoff of 400 eV and no dipole correction. It has a shifted 2×2 mesh, Gaussian smearing of 0.2 eV, whose free energy it follows, and the PAW files Al and Cl.", "search": "The kicked atoms are given one common velocity, and the rest start still, at 0 K. Velocity Verlet moves them on VASP's forces, with no thermostat and a time step that keeps each move under about 0.1 Å. As bonds stretch, the electrons are solved again from spin-polarised starts, and a lower state is taken. A trial near the threshold then goes back to about where that state became the lower. The energy that it still gains is added to the outward motion of the kicked atoms and their ligands. A trial ends once the leading atom has turned back, or has come clear, with whatever it carries, by 2.5 Å more than the covalent radii's sum and at least 4 Å, or by 0.8 Å less once it's over the whole slab and pulled by under 0.2 eV/Å. One that does neither in 1.6 ps or 700 steps, or that nears the slab's next image, counts as not leaving. One that is clear counts as leaving if it has energy to spare. That is its kinetic energy along the normal, less the binding that remains and the numerical drift of the total energy, of which a hot molecule, or one with atoms that weren't kicked, is charged only its rise's share. The binding comes from the slab and the fragment calculated apart, each neutral and as it stands. Kicks are tried until one that takes it off and one that doesn't lie within 6%. That assumes that a stronger kick never does less, which can fail where the atom runs into others or can take them with it. Where that seemed likely, a weaker kick was tried too.", "limits": "This is one site and one direction, and counts only the first flight. What leaves is taken to be neutral, and the electrons stay in their lowest state that was found. Their total spin is free to change, which a real flight may be too quick for, and would then cost more. There are no vibrations, which would spread the threshold, and no spin–orbit coupling, which would lower it for a heavy open-shell atom. It isn't the ion energy at which sputtering begins, since an ion passes on only part of its energy, and that has to be turned outwards.", "check_against_measurements": "Three thresholds in r²SCAN were checked against electron-beam damage. A threshold's largest part is the energy to free an atom, which was checked by 24 elements' cohesive energies, without zero-point or spin–orbit terms. In r²SCAN those are a mean of 0.36 eV (6%) off, and the differences between elements 0.51 eV (25%), of which 94% have the right sign. The three thresholds meet the marks that were set beforehand, but those differences miss theirs, of 20%, so a comparison between elemental solids is rough. Al's own cohesive energy is 3.61 eV, 6.5% over the measured one (Kittel, 2005). Its bonds to other elements weren't checked.", "slab": "Al₈₀Cl₈, over 127 Å². The slab was cut from the bulk crystal, with 5 atomic layers. The lowest 2 are held at the bulk's places. The modified layer is the lowest, in r²SCAN+rVV10 in our DFT code, of those that learned potentials proposed after 14,963 trial structures. A plasma leaves a layer that is less ordered, and often thicker. Its lattice is r²SCAN+rVV10's, from our DFT code. Its free atoms were relaxed in r²SCAN in VASP, to a largest force of 0.04 eV/Å.", "threshold_in_r²SCAN": {"eV": 2.73, "between_eV": [2.661, 2.807], "found": "as the middle of those two kicks, to within 2.7%", "the_Al_leaves_just_above_it_as": "AlCl₃"}, "the_kicked_atoms": {"about": "In r²SCAN, before the kick. Bonds are judged by distance, up to 1.25 times the covalent radii's sum, but none is counted between a compound's cations, and only one for an H on a non-metal. Bader's charges scatter by about 0.1 e between like atoms.", "kicked_mass_Da": 97.9, "depth_of_the_Al_under_the_highest_atom_Å": 1.81, "bonds_to_the_rest_Å": {"Al–Cl": [2.2, 2.25]}, "bonds_within_the_group_Å": {"Al–Cl": [2.08, 2.1]}, "Bader_charges_e": {"the_kicked_Al": 2.37, "the_whole_group": 0.79, "mean_of_the_atoms_that_hold_it": {"Cl": -0.86}}}, "frozen_removal_energy": {"about": "The energy to take the kicked atoms far away with every atom frozen, theirs and the slab's, as single points on the r²SCAN structure. The slab and the free atoms are each neutral, and each the lowest that a few starting spins led to. The other methods start from r²SCAN's electronic states, and only rVV10 has long-range dispersion. Nothing relaxes, so it's more than a desorption energy.", "eV": {"r²SCAN": 3.13, "r²SCAN+rVV10": 3.39, "PBEsol": 3.16, "RPBE": 2.41}, "the_methods": "agree that it costs energy", "spread_eV": 0.98, "spread_%_of_r²SCAN's": 31.3, "moments_in_r²SCAN_μB": {"free AlCl₂": 1, "the slab that is left": 0.0}}, "trials_in_r²SCAN": [{"kick_eV": 2.661, "outcome": "the Al turned back", "after_fs": 627, "steps_calculated": 163, "highest_rise_of_the_group's_centre_Å": 2.38, "drift_of_the_total_energy_%_of_the_kick": -2.2}, {"kick_eV": 2.807, "outcome": "AlCl₃ leaves", "after_fs": 382, "steps_calculated": 100, "highest_rise_of_the_group's_centre_Å": 2.68, "kinetic_energy_along_the_normal_eV": 0.14, "binding_that_remains_eV": 0.05, "spare_eV": 0.09, "drift_of_the_total_energy_%_of_the_kick": 0.1}, {"kick_eV": 4.679, "outcome": "AlCl₃ leaves", "after_fs": 165, "steps_calculated": 50, "highest_rise_of_the_group's_centre_Å": 3.12, "kinetic_energy_along_the_normal_eV": 1.99, "binding_that_remains_eV": 0.03, "spare_eV": 1.95, "drift_of_the_total_energy_%_of_the_kick": 0.3}], "the_slowest_flight_that_left": {"about": "In r²SCAN, after the kick of 2.807 eV. The rise, the kinetic energy and the pull are along the normal, for the centre of mass of the kicked atoms with any ligands that hung on them, less any that have broken away. Their moment is that within the PAW spheres, which hold only part of it.", "columns": ["fs", "rise_Å", "kinetic_energy_eV", "the_cell's_potential_energy_eV", "pull_back_eV_per_Å", "moment_μB"], "rows": [[23.28, 0.52, 2.17, 0.52, 2.07, 0.0], [50.49, 1.0, 1.05, 1.02, 2.37, 0.0], [97.24, 1.52, 0.47, 1.33, 0.55, 0.0], [186.84, 2.01, 0.1, 1.56, -0.28, 0.0], [330.98, 2.5, 0.08, 1.6, -0.12, 0.0]], "hardest_pull_eV_per_Å": 2.42, "at_a_rise_of_Å": 0.88, "as_AlCl₃_comes_clear": {"angle_from_the_normal_deg": 26, "kinetic_energy_of_its_sideways_motion_eV": 0.03, "kinetic_energy_of_its_rotation_and_vibration_eV": 0.28, "kinetic_energy_of_the_slab_eV": 0.46, "largest_move_of_an_atom_of_the_slab_Å": 2.48}}, "tests_of_the_method": {"The frozen removal energy in r²SCAN on a Γ-centred 3×3 mesh": {"eV": 3.11, "difference_eV": -0.02, "difference_%": -0.6}, "The frozen removal energy in r²SCAN with harder or semicore PAW files at 600 eV": {"eV": 3.12, "difference_eV": 0.0, "difference_%": -0.1}}, "structure": {"about": "In Å, with atoms counted from 0.", "cell": [[11.281, 0.0, 0.0], [0.0, 11.281, 0.0], [0.0, 0.0, 27.2]], "symbols": ["Al", "Al", "Al", "Al", "Al", "Al", "Al", "Al", "Al", "Al", "Al", "Al", "Al", "Al", "Al", "Al", "Al", "Al", "Al", "Al", "Al", "Al", "Al", "Al", "Al", "Al", "Al", "Al", "Al", "Al", "Al", "Al", "Al", "Al", "Al", "Al", "Al", "Al", "Al", "Al", "Al", "Al", "Al", "Al", "Al", "Al", "Al", "Al", "Al", "Al", "Al", "Al", "Al", "Al", "Al", "Al", "Al", "Al", "Al", "Al", "Al", "Al", "Al", "Al", "Al", "Al", "Al", "Al", "Al", "Al", "Cl", "Cl", "Al", "Al", "Al", "Al", "Al", "Cl", "Cl", "Cl", "Al", "Al", "Al", "Al", "Cl", "Al", "Cl", "Cl"], "positions": [[1.41, 1.41, 2.0], [1.41, 4.23, 2.0], [1.41, 7.051, 2.0], [1.41, 9.871, 2.0], [4.23, 1.41, 2.0], [4.23, 4.23, 2.0], [4.23, 7.051, 2.0], [4.23, 9.871, 2.0], [7.051, 1.41, 2.0], [7.051, 4.23, 2.0], [7.051, 7.051, 2.0], [7.051, 9.871, 2.0], [9.871, 1.41, 2.0], [9.871, 4.23, 2.0], [9.871, 7.051, 2.0], [9.871, 9.871, 2.0], [2.82, 2.82, 3.994], [2.82, 5.64, 3.994], [2.82, 8.461, 3.994], [2.82, 0.0, 3.994], [5.64, 2.82, 3.994], [5.64, 5.64, 3.994], [5.64, 8.461, 3.994], [5.64, 0.0, 3.994], [8.461, 2.82, 3.994], [8.461, 5.64, 3.994], [8.461, 8.461, 3.994], [8.461, 0.0, 3.994], [0.0, 2.82, 3.994], [0.0, 5.64, 3.994], [0.0, 8.461, 3.994], [0.0, 0.0, 3.994], [4.22, 4.233, 6.102], [4.223, 7.05, 6.069], [4.216, 9.867, 6.07], [4.232, 1.41, 6.06], [7.033, 4.227, 6.109], [7.051, 7.031, 6.066], [7.045, 9.86, 6.093], [7.02, 1.403, 6.095], [9.866, 4.233, 6.033], [9.878, 7.047, 6.083], [9.897, 9.873, 6.076], [9.859, 1.408, 6.048], [1.43, 4.221, 6.096], [1.405, 7.03, 6.105], [1.422, 9.856, 6.083], [1.427, 1.384, 6.071], [5.624, 5.641, 8.172], [5.606, 8.45, 8.126], [5.63, 0.015, 8.096], [5.593, 2.843, 8.192], [8.496, 5.602, 8.046], [8.496, 8.504, 8.076], [8.461, 0.012, 8.146], [8.449, 2.798, 8.108], [-0.018, 5.636, 8.144], [0.044, 8.432, 8.172], [0.01, 0.006, 8.106], [-0.041, 2.777, 8.037], [2.804, 5.606, 8.196], [2.82, 8.427, 8.166], [2.835, 0.0, 8.071], [2.837, 2.787, 8.165], [7.269, 7.109, 9.955], [1.436, 9.947, 10.099], [1.428, 1.403, 10.14], [6.079, 6.895, 12.19], [4.195, 9.711, 10.209], [4.218, 1.199, 10.154], [4.089, 7.86, 12.047], [5.694, 4.656, 12.183], [6.99, 4.238, 10.183], [9.983, 7.021, 10.137], [9.749, 4.234, 10.122], [0.372, 5.468, 13.429], [1.258, 4.124, 10.029], [2.068, 4.781, 12.124], [1.236, 5.993, 15.243], [-0.301, 7.292, 12.401], [6.973, 9.895, 10.128], [8.472, 0.004, 11.823], [9.918, 9.85, 10.111], [6.987, 1.482, 10.166], [7.024, 7.397, 13.991], [9.935, 1.468, 10.149], [8.498, 0.034, 13.918], [-1.144, 4.011, 13.396]], "held_atoms": [0, 1, 2, 3, 4, 5, 6, 7, 8, 9, 10, 11, 12, 13, 14, 15, 16, 17, 18, 19, 20, 21, 22, 23, 24, 25, 26, 27, 28, 29, 30, 31], "kicked_atoms": [75, 78, 87], "direction_of_the_kick": [0, 0, 1], "moves_of_over_0.2_Å_by_the_end_of_the_trial_at_2.807_eV": {"Al 59": [0.14, 0.18, 0.26], "Al 67": [-0.21, -0.07, 0.0], "Cl 70": [-0.2, -0.04, -0.14], "Cl 71": [-0.28, -0.03, -0.05], "Al 75": [0.2, 0.33, 3.48], "Al 76": [-1.4, -1.3, 1.57], "Cl 77": [-1.65, -0.85, 1.27], "Cl 78": [0.97, 0.28, 0.45], "Cl 79": [-0.49, 0.03, 4.13], "Cl 84": [-0.35, -0.04, 0.03], "Al 85": [-0.11, -0.12, -0.18], "Cl 87": [1.04, -0.09, 4.3]}}, "run_times": ["r²SCAN relaxation in VASP (88 atoms): 1,359 s on 32 vCPUs (AMD EPYC).", "single point in VASP (r²SCAN), 8 runs (84 to 88 atoms): 376 to 1,881 s each on 32 vCPUs (AMD EPYC, Intel Xeon).", "single points of a free atom or molecule in VASP, in several spin states (r²SCAN), 4 runs (3 to 4 atoms): 31 to 79 s each on 16 vCPUs (AMD EPYC, Intel Xeon).", "a leg of a r²SCAN trajectory in VASP, 8 runs (88 atoms): 557 to 9,208 s each on 32 vCPUs (AMD EPYC, Intel Xeon).", "single points in VASP (r²SCAN, r²SCAN+rVV10, PBEsol, RPBE), 2 runs (85 to 88 atoms): 439 to 555 s each on 32 vCPUs (AMD EPYC, Intel Xeon).", "single points of a free atom or molecule in VASP, in several spin states (r²SCAN, r²SCAN+rVV10, PBEsol, RPBE) (3 atoms): 84 s on 16 vCPUs (Intel Xeon).", "r²SCAN single point in VASP, with Bader's charges by critic2 (88 atoms): 414 s on 32 vCPUs (Intel Xeon)."]}